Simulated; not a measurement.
{"formula": "Ti4Co8Ga3Ge", "space_group": "R-3m", "property": "magnetic ground state among collinear orders", "method": {"name": "r²SCAN", "program": "dft", "known_error": "On metals of V to Ni other than oxides and halides in our tests, it told rightly whether a magnet has a net moment or is an antiferromagnet in 82 of 96, made strong magnets' net moments 14% too large on average, and gave moments to 13 of 22 that have no magnetic order. Its competing phases and elements may have used any of our builds. Put on one zero, their energies agreed within 0.13 meV per atom in nine of ten, but about one magnetic run in fifty ended in another state."}, "notes": ["The moments are spins alone, and a site's is that within a sphere whose radius is about 0.4 of its atom's shortest bond.", "A label such as Ti1 counts that element's sites, in the structure's order.", "r²SCAN puts the magnetic metals Cr, Fe and Co too low in energy beside many of their compounds, so one that has been made can seem unstable, most of all where that element is among its competing phases.", "Plain r²SCAN's moments in the antiferromagnetic metals that we tested were about right where the measured ones are large, but 1 to 2 μB too high where those are about 2 μB or less. Plain r²SCAN also gives moments, small or large, to many metals that have no magnetic order."], "caution": "Some of these results are doubtful; see the notes after them.", "structure": {"cell": {"a": 4.109, "c": 40.256}, "sites": [["Ti", "6c", 0, 0, 0.1245], ["Ti", "6c", 0, 0, 0.3749], ["Co", "6c", 0, 0, 0.0625], ["Co", "6c", 0, 0, 0.1871], ["Co", "6c", 0, 0, 0.3126], ["Co", "6c", 0, 0, 0.438], ["Ga", "3a", 0, 0, 0], ["Ga", "6c", 0, 0, 0.2501], ["Ge", "3b", 0, 0, 0.5]], "relaxed_in": "r²SCAN", "starting_structure": "a guess, made by putting other elements into another crystal's structure, and relaxing or resizing it with learned potentials"}, "values": {"magnetic_order": "antiferromagnetic", "kind_of_order_is_decided_in_this_method": false, "net_moment_μB_per_formula_unit": 0.0, "site_moments_μB": {"Ti1": [0.31, -0.31, 0.01, -0.01], "Ti2": [0.33, -0.33, 0.0], "Co1": [1.15, -1.15, 1.08, -1.08], "Co2": [1.16, -1.16], "Co3": [1.07, -1.07, 1.03, -1.03], "Co4": [1.18, -1.18, 1.13, -1.13], "Ge": [0.04, -0.04, 0.0]}, "list_of_orders": [{"order": "parallel spins", "energy_meV_per_magnetic_atom": 0}, {"order": "the ground state's order (spins opposed in 1/6 of the Co2–Co2 pairs at 2.88 Å, 1/6 of the Co3–Co3 pairs at 2.90 Å and 1/6 of the Co1–Co4 pairs at 2.91 Å)", "energy_meV_per_magnetic_atom": 1.6}, {"order": "spins opposed in none of the Co2–Co2 pairs at 2.88 Å, all of the Co3–Co3 pairs at 2.90 Å and none of the Co1–Co4 pairs at 2.91 Å", "energy_meV_per_magnetic_atom": 13.2}, {"order": "spins opposed in all of the Co2–Co2 pairs at 2.88 Å, none of the Co3–Co3 pairs at 2.90 Å and none of the Co1–Co4 pairs at 2.91 Å", "energy_meV_per_magnetic_atom": 23}]}, "ground_state": {"method": "r²SCAN", "program": "dft", "energy_above_hull_meV_per_atom": 10}, "notes_on_the_results": {"notes": ["By their coarse meshes of k-points, the list's energies can be several meV off.", "The magnetic order is undecided, since the lowest states are too close to rank with confidence. One of them has a net moment of 5.0 μB per formula unit, and the values are for another. Spins are opposed in 1/6 of the Co2–Co2 pairs at 2.89 Å and in 1/6 of the Co2–Co4 pairs at 2.90 Å.", "This is the lowest state found from 43 collinear starts. The list's distances and energies, per Co, are from rougher runs with fewer k-points, on the structure relaxed from parallel spins. With the two compared states relaxed and with the full k-points, this state lies 2.0 meV per Co below parallel spins. The list leaves out further states, from +15.9 up.", "In its magnetic order, a distortion strains the crystal by up to 1.2% and shifts atoms by up to 0.02 Å, which is averaged out in the structure that is given."]}}